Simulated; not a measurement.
{"formula": "SrP2O6", "space_group": "P2_1", "property": "orbital make-up of the electronic states", "method": {"name": "r²SCAN, with Löwdin's projections of the states", "program": "our DFT code", "known_error": "In our tests on 61 crystals, our DFT code and VASP agreed within 0.05 eV on a centre and 1 point on a share nine times in ten, but another choice of orbitals often changes a share by 10 to 60% of itself, and typically moves a centre by 0.1 eV, or by 0.3 for an early metal's d and 0.7 for a metal's p."}, "notes": ["Our DFT code projects the states on free atoms' orbitals, made orthogonal by Löwdin's method, and our own script averages over energy, so counts and shares are approximate.", "A shell's centre is the mean energy of the middle 80% of its filled states, over all its element's atoms, and its marks are the means around their 10% and 90% points. Its count includes its share of the bonds, so a formally empty shell has one too.", "What a shell has below the lowest energy that is counted, as in the 2s bands of N, O and F, is left out, so its count can be short.", "Energies are from the valence-band top, and states are counted down to −12 eV. A shell may have gaps between its marks, so its centre is a mean and needn't be a level. Weight in a distant band can pull a mark far out, and the centre too.", "The shares of the highest filled and the lowest empty state are means over any states that are degenerate with them. Those within 0.3 eV can differ, since a flatter band nearby can outweigh that state.", "The empty d shell of Sr is projected on for the shares, and not for the counts.", "The d shell of Sr is wide enough to take in part of the neighbours' states, so its weight in the filled states can be too high.", "The remaining notes are on the crystal's structure and ground state.", "A real form can lie above another if it is made at high pressure or temperature. DFT can also misrank two forms, as r²SCAN puts rutile above anatase, and hcp Co above bcc.", "The gap in r²SCAN is typically 20 to 30% too narrow, by our tests."], "caution": "Some of these results are doubtful; see the notes after them.", "values": {"filled_shells": {"P 3p": {"electrons_per_atom": 1.1, "centre_eV": -5.29, "lower_mark_eV": -9.8, "upper_mark_eV": -1.6}, "O 2p": {"electrons_per_atom": 5.0, "centre_eV": -2.39, "lower_mark_eV": -6.6, "upper_mark_eV": -0.3}}, "shares_within_0.3_eV_of_the_valence_band_top_percent": {"O 2p": 96, "Sr 4d": 1, "P 3p": 1, "the rest": 2}, "shares_within_0.3_eV_of_the_conduction_band_bottom_percent": {"O 2p": 4, "P 3p": 1, "Sr 4d": 1, "the rest": 94}, "shares_of_the_highest_filled_state_percent": {"O 2p": 97, "P 3p": 1, "the rest": 2}, "shares_of_the_lowest_empty_state_percent": {"O 2p": 2, "P 3p": 1, "the rest": 96}}, "structure": {"cell": {"a": 7.392, "b": 18.676, "c": 7.394, "beta": 90.05}, "sites": [["Sr", "2a", 0.0071, 0, 0.0074], ["Sr", "2a", 0.0082, 0.374, 0.493], ["Sr", "2a", 0.494, 0.7487, 0.5083], ["Sr", "2a", 0.4945, 0.6237, 0.0084], ["P", "2a", 0.0093, 0.1721, 0.9459], ["P", "2a", 0.0093, 0.2028, 0.5472], ["P", "2a", 0.0551, 0.0477, 0.4891], ["P", "2a", 0.052, 0.3266, 0.0129], ["P", "2a", 0.4544, 0.0776, 0.4863], ["P", "2a", 0.4534, 0.2967, 0.0118], ["P", "2a", 0.4904, 0.422, 0.5482], ["P", "2a", 0.4877, 0.4519, 0.949], ["O", "2a", 0.032, 0.8726, 0.8451], ["O", "2a", 0.032, 0.5009, 0.6498], ["O", "2a", 0.0415, 0.7495, 0.9772], ["O", "2a", 0.041, 0.6243, 0.5216], ["O", "2a", 0.0503, 0.3565, 0.8265], ["O", "2a", 0.0597, 0.0192, 0.6767], ["O", "2a", 0.0808, 0.1893, 0.7476], ["O", "2a", 0.16, 0.7462, 0.4537], ["O", "2a", 0.1657, 0.139, 0.0418], ["O", "2a", 0.1596, 0.6284, 0.0572], ["O", "2a", 0.165, 0.2348, 0.4484], ["O", "2a", 0.2531, 0.0648, 0.4165], ["O", "2a", 0.2523, 0.3103, 0.08], ["O", "2a", 0.3214, 0.8941, 0.4523], ["O", "2a", 0.3283, 0.4828, 0.0437], ["O", "2a", 0.3454, 0.9967, 0.0486], ["O", "2a", 0.3513, 0.3757, 0.4603], ["O", "2a", 0.42, 0.4363, 0.7484], ["O", "2a", 0.4467, 0.6076, 0.6715], ["O", "2a", 0.4571, 0.1224, 0.6535], ["O", "2a", 0.4578, 0.8745, 0.9767], ["O", "2a", 0.46, 0.7508, 0.8475], ["O", "2a", 0.4569, 0.2678, 0.8244], ["O", "2a", 0.4778, 0.4996, 0.4579]], "relaxed_in": "r²SCAN", "starting_structure": "a calculated one from the Materials Project"}, "ground_state": {"method": "r²SCAN", "program": "our DFT code", "energy_above_hull_meV_per_atom": 13, "magnetic_order": "none"}, "notes_on_the_results": {"notes": ["The rest of the states lies in shells that aren't named, such as most elements' outer s, or in no orbital, as between the atoms. At the conduction-band bottom it is so large that the named shells are a poor description. Most metals' empty p shells aren't projected on, so their neighbours' counts and shares take in part of that weight.", "The remaining notes are on the crystal's structure and ground state.", "The crystal lies 13 meV per atom above another structure of this formula, a measured one (COD 8104077) in space group P2_1/c."]}, "run_times": {"this_property": ["Our DFT code, r²SCAN single point with density of states, 2 runs (72 atoms, 48 k-points, 192-point k-mesh for the density of states): 12 to 19 min each on 16 vCPUs.", "Of these, the runs added for the analysis of the shells (methods run: r²SCAN) used 5.0 vCPU-hours.", "Of these, the runs added for the analysis of the band edges (methods run: r²SCAN) used 3.2 vCPU-hours.", "A calculation may also rest on runs that weren't added for it."]}}